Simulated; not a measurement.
{"formula": "Mn2NiPd6", "space_group": "Fmmm", "property": "magnetic moments under pressure", "method": {"name": "r²SCAN, from cells of slightly less and more volume with the shape and atoms relaxed, at 0 K", "program": "dft", "known_error": "In our tests of r²SCAN on three strongly magnetic metals, the net moment's fall with pressure was within 12% of the measured one in two of them, but three times too small in YFe₂, and in 29 crystals whose d ln m/d ln V was 1 or more, another meta-GGA found no magnetic order in half, and typically differed by a factor of two in the rest."}, "notes": ["The remaining notes are on the crystal's structure and ground state.", "r²SCAN can give a metal moments that are too large, or that the real one lacks, and can choose the wrong order."], "caution": "The crystal's structure or ground state is in some doubt; see the notes after the results.", "values": {"log_moment_slope_with_log_volume": 0.44, "hydrostatic_bulk_modulus_GPa": 160}, "structure": {"cell": {"a": 3.909, "b": 11.243, "c": 11.77}, "sites": [["Mn", "8i", 0, 0, 0.3387], ["Ni", "4a", 0, 0, 0], ["Pd", "8h", 0, 0.3392, 0], ["Pd", "16m", 0, 0.1595, 0.1664]], "relaxed_in": "r²SCAN", "starting_structure": "a calculated one from the Alexandria database"}, "ground_state": {"method": "r²SCAN", "program": "dft", "energy_above_hull_meV_per_atom": 34, "magnetic_order": "antiferromagnetic", "kind_of_order_is_decided_in_this_method": false}, "notes_on_the_results": {"notes": ["With 2% less and more volume (steps of 0.02 in ln V), and the shape and atoms relaxed, in the same magnetic order, the pressure changes by +3.38 and −3.02 GPa, which is a bulk modulus of 160 GPa. Each 1% of volume changes a by 0.34%, b by 0.29% and c by 0.37%.", "The integral of the spin density's size, which is 1.15 μB per atom, changes by −0.88% when squeezed and by +0.89% when stretched, so d ln m/d ln V is 0.44.", "The remaining notes are on the crystal's structure and ground state.", "The magnetic order is undecided, since the lowest states are too close to rank with confidence."]}, "run_times": {"this_property": ["r²SCAN relaxation in a fixed cell, 8 runs (18 atoms, 324 k-points, spin-polarised): from 22 s (1 step) to 93 s (3 steps) on 16 vCPUs, summing to 8.4 min."]}}